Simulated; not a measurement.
{"material": "OsB2", "space_group": "Pmmn (59)", "method": "Plane-wave PAW DFT in our DFT code, on a perfect, fully ordered crystal, which may really be disordered, or stable only at another pressure or temperature. The main method, r²SCAN, relaxed it at 0 K within its space group, and searched its primitive cell for a lower electronic or magnetic state. Its Fermi surface is in r²SCAN, PBEsol, LAK (the meta-GGA of Lebeda, Aschebrock and Kümmel), HSE06 and r²SCAN with spin–orbit coupling, all from that structure and any moments, with no further search. Spin–orbit coupling is left out unless it's named. The interpolated bands were cut into sheets at a row of energies, for a thermal mean at 295 K, and Chambers's formula was summed over the electrons' semiclassical orbits on them, without magnetic breakdown. Except in any section on phonons, the scattering isn't calculated. Every state is assumed to have either the same mean free path λ or the same relaxation time, whose size then cancels from the weak-field Hall coefficient.", "definitions": "The Hall tensor R is that of E = (R B) × J, and is negative for electrons. Its mean is a third of its trace. The Hall density is 1/|eR|, from that mean, and counts the carriers only for a single round pocket. ρλ is the resistivity times an equal path, and its mean is that of the mean conductivity. The Hall mobility is the size of the mean R over the mean resistivity, so in an anisotropic metal it mixes directions. It's left out where the anisotropy is extreme, or puts it above the mobility for every choice of axes. The ballistic conductance is per area of the named plane. x lies along a, y in the plane of a and b, and z at right angles to both.", "tests": "Our tests, as shares of a Hall tensor's largest component (or of 0.5e-10 m³/C, if that is more), for assumed scattering: in the main method, finer meshes and sheets moved about 4,000 metals' tensors at 0 K by a median 0.3%, about one in 100 by over 10%, and the worst by 56%. Our own sum over the triangles stands in for the orbits where the usual sheets failed, where ρλ differs over tenfold between directions, or where the tensors at 0 and 295 K lie very far apart. In PBEsol, VASP with BoltzTraP2 repeated 131 cells of up to 8 atoms within a median 2.5% for equal paths and 5% for equal times, though a tenth were over about 20% off, and the worst 73%. The finer settings moved the mean transverse magnetoresistance at 100 T nm by a median 0.3% of itself and up to 20%, where it's over 0.001%. HSE06's k-mesh is twice as coarse as the others', and neither it nor the phonons' meshes were tested.", "lab_check": "Our Hall coefficients missed their lab check, which was fixed beforehand for equal paths. In 15 nonmagnetic compounds at room temperature, two of them silicides and none an aluminide, the main method's differed from the measured ones by a median 59%, with one sign wrong, and 5 of 14 elements' signs were wrong too. For equal times the compounds' differed by 57%, with no sign wrong. With the phonons' own scattering they differed by 39%, with no sign wrong, in the 14 that gave a value. Most of the measurements are of films or were read off figures, and three doubtful ones were left out. Other studies of three of our worst misses, which we looked for only afterwards, differ from those used by up to tenfold and lie nearer to ours, so these figures may overstate our errors up to twofold.", "doubts": ["Some of these results are doubtful; see the notes after them."], "with_the_phonons'_scattering": "Its phonons weren't calculated, so its stability is unchecked too.", "Hall_coefficient_at_295_K_for_assumed_scattering_1e-10_m3_C": {"r²SCAN": {"equal_mean_free_paths": {"field along a": -0.501, "field along b": -3.07, "field along c": 2.26, "mean": -0.436}, "equal_relaxation_times": {"field along a": 0.607, "field along b": 0.489, "field along c": 3.56, "mean": 1.55}}, "PBEsol": {"equal_mean_free_paths": {"field along a": -0.46, "field along b": -3.51, "field along c": 2.18, "mean": -0.595}, "equal_relaxation_times": {"field along a": 0.68, "field along b": 0.154, "field along c": 3.59, "mean": 1.47}}, "LAK": {"equal_mean_free_paths": {"field along a": -0.425, "field along b": -2.74, "field along c": 2.28, "mean": -0.296}, "equal_relaxation_times": {"field along a": 0.497, "field along b": 0.543, "field along c": 3.39, "mean": 1.48}}, "HSE06": {"equal_mean_free_paths": {"field along a": -1.08, "field along b": -0.844, "field along c": 2.97, "mean": 0.348}, "equal_relaxation_times": {"field along a": 0.502, "field along b": 1.71, "field along c": 4.21, "mean": 2.14}}, "r²SCAN with spin–orbit coupling": {"equal_mean_free_paths": {"field along a": -0.383, "field along b": -3.24, "field along c": 2.17, "mean": -0.484}, "equal_relaxation_times": {"field along a": 1.51, "field along b": 0.619, "field along c": 4.15, "mean": 2.09}}}, "its_mean_for_equal_paths": {"sign": "The methods disagree on its sign.", "range_across_methods_1e-10_m3_C": 0.943, "as_percent_of_their_mean_size": 220.0, "equal_times_give_the_opposite_sign_in": ["r²SCAN", "PBEsol", "LAK", "r²SCAN with spin–orbit coupling"]}, "from_that_mean": {"HSE06": {"sign": "as of holes", "Hall_density_1e22_per_cm3": 17.9, "Hall_density_per_atom": 1.64, "Hall_mobility_for_each_nm_of_path_cm2_V_s": 0.197}}, "by_band_in_r²SCAN_for_equal_paths": {"about": "The bands near the Fermi level, upwards in energy, but for those with next to no part. Two that a screw axis sticks together on a face of the zone count as one.", "bands": [{"percent_of_the_conductivity": 47.8, "part_of_the_mean_Hall_coefficient_1e-10_m3_C": 2.73}, {"percent_of_the_conductivity": 52.2, "part_of_the_mean_Hall_coefficient_1e-10_m3_C": -3.17}]}, "magnetoresistance": {"about": "The rise of the resistivity in a field, in % and to no finer than 0.001, for equal paths. It depends only on the field times the path. A mean is over fields and currents along x, y and z. These values have no lab check.", "transverse_mean": {"r²SCAN": {"100 T nm": 0.63, "1000 T nm": 24.0}, "PBEsol": {"100 T nm": 0.68, "1000 T nm": 25.0}, "LAK": {"100 T nm": 0.59, "1000 T nm": 23.0}, "HSE06": {"100 T nm": 0.48, "1000 T nm": 21.0}, "r²SCAN with spin–orbit coupling": {"100 T nm": 0.49, "1000 T nm": 24.0}}, "longitudinal_mean": {"r²SCAN": {"100 T nm": 0.17, "1000 T nm": 6.2}, "PBEsol": {"100 T nm": 0.18, "1000 T nm": 6.4}, "LAK": {"100 T nm": 0.16, "1000 T nm": 6.0}, "HSE06": {"100 T nm": 0.12, "1000 T nm": 4.3}, "r²SCAN with spin–orbit coupling": {"100 T nm": 0.14, "1000 T nm": 6.2}}, "in_r²SCAN_at_100_T_nm": {"field along x": {"current along x": 0.15, "current along y": 0.85, "current along z": 0.52}, "field along y": {"current along x": 0.62, "current along y": 0.14, "current along z": 0.51}, "field along z": {"current along x": 0.52, "current along y": 0.79, "current along z": 0.21}}}, "Fermi_surface": {"r²SCAN": {"rho_lambda_1e-16_ohm_m2": {"along a": 18.4, "along b": 12.5, "along c": 16.7, "mean": 15.4}, "mean_speed_1e5_m_s": 6.82, "ballistic_conductance_1e15_S_m2": {"(001)": 0.44, "(100)": 0.436, "(010)": 0.551, "(110)": 0.453, "(101)": 0.452, "(011)": 0.5, "(111)": 0.47}}, "PBEsol": {"rho_lambda_1e-16_ohm_m2": {"along a": 17.4, "along b": 12.6, "along c": 16.0, "mean": 15.1}, "mean_speed_1e5_m_s": 6.43, "ballistic_conductance_1e15_S_m2": {"(001)": 0.456, "(100)": 0.456, "(010)": 0.551, "(110)": 0.469, "(101)": 0.47, "(011)": 0.51, "(111)": 0.485}}, "LAK": {"rho_lambda_1e-16_ohm_m2": {"along a": 18.7, "along b": 12.3, "along c": 16.6, "mean": 15.4}, "mean_speed_1e5_m_s": 7.03, "ballistic_conductance_1e15_S_m2": {"(001)": 0.441, "(100)": 0.431, "(010)": 0.557, "(110)": 0.452, "(101)": 0.451, "(011)": 0.503, "(111)": 0.469}}, "HSE06": {"rho_lambda_1e-16_ohm_m2": {"along a": 24.0, "along b": 12.8, "along c": 20.0, "mean": 17.6}, "mean_speed_1e5_m_s": 8.03, "ballistic_conductance_1e15_S_m2": {"(001)": 0.37, "(100)": 0.353, "(010)": 0.52, "(110)": 0.386, "(101)": 0.374, "(011)": 0.449, "(111)": 0.402}}, "r²SCAN with spin–orbit coupling": {"rho_lambda_1e-16_ohm_m2": {"along a": 19.2, "along b": 13.6, "along c": 16.8, "mean": 16.2}, "mean_speed_1e5_m_s": 6.41, "ballistic_conductance_1e15_S_m2": {"(001)": 0.429, "(100)": 0.415, "(010)": 0.508, "(110)": 0.433, "(101)": 0.434, "(011)": 0.483, "(111)": 0.448}}}, "at_0_K": {"Hall_coefficient_1e-10_m3_C": {"r²SCAN": {"equal_mean_free_paths": {"field along a": -0.458, "field along b": -3.15, "field along c": 2.28, "mean": -0.442}, "equal_relaxation_times": {"field along a": 0.651, "field along b": 0.491, "field along c": 3.58, "mean": 1.57}}}, "largest_change_of_a_component_with_finer_meshes_and_sheets_in_r²SCAN": {"equal_mean_free_paths": {"1e-10_m3_C": 0.003, "percent_of_the_largest_component": 0.1}, "equal_relaxation_times": {"1e-10_m3_C": 0.009, "percent_of_the_largest_component": 0.2}}}, "copper_calculated_likewise": {"Hall_coefficient_at_295_K_1e-10_m3_C": {"with_the_phonons'_scattering": {"r²SCAN": -0.399, "PBEsol": -0.389, "RPBE": -0.477}, "equal_mean_free_paths": {"r²SCAN": -0.357, "PBEsol": -0.358, "LAK": -0.35, "HSE06": -0.375}, "equal_relaxation_times": {"r²SCAN": -0.452, "PBEsol": -0.453, "LAK": -0.444, "HSE06": -0.472}}, "transverse_magnetoresistance_at_100_T_nm_percent": {"r²SCAN": 0.027, "PBEsol": 0.027, "LAK": 0.027, "HSE06": 0.028}}, "structure_in_r²SCAN": {"conventional_cell": {"lengths_A": [2.8762, 4.6828, 4.0745], "angles_deg": [90.0, 90.0, 90.0]}, "primitive_vectors_A": [[2.8762, 0.0, 0.0], [0.0, 4.6828, 0.0], [0.0, 0.0, 4.0745]], "fractional_sites": [["Os", 0.0, 0.0, 0.156], ["Os", 0.5, 0.5, 0.844], ["B", 0.0, 0.8057, 0.6387], ["B", 0.0, 0.1943, 0.6387], ["B", 0.5, 0.3057, 0.3613], ["B", 0.5, 0.6943, 0.3613]]}, "notes_on_the_results": {"doubts": ["The mean Hall coefficient's sign depends on the scattering: r²SCAN's for equal paths is the opposite of that for equal times, and so may be wrong.", "In r²SCAN its bands' parts of the mean Hall coefficient for equal paths nearly cancel, so unequal scattering could change even its sign."]}, "run_times": ["r²SCAN relaxation of the crystal, with a search for lower electronic states, in our DFT code (6 atoms): 95 s on 32 vCPUs (Intel Xeon).", "r²SCAN Fermi sheets at 295 K, with their orbits in a magnetic field, in our DFT code (6 atoms): 104 s on 16 vCPUs (Intel Xeon).", "r²SCAN Fermi sheets at 0 K, with their orbits in a magnetic field, in our DFT code, 2 runs (6 atoms): 22 to 25 s each on 16 vCPUs (AMD EPYC, AMD EPYC 9755).", "PBEsol Fermi sheets at 295 K, with their orbits in a magnetic field, in our DFT code (6 atoms): 52 s on 16 vCPUs (AMD EPYC).", "LAK Fermi sheets at 295 K, with their orbits in a magnetic field, in our DFT code (6 atoms): 88 s on 16 vCPUs (AMD EPYC 9755).", "HSE06 Fermi sheets at 295 K, with their orbits in a magnetic field, in our DFT code (6 atoms): 57 s on 16 vCPUs (Intel Xeon).", "r²SCAN with spin–orbit coupling Fermi sheets at 295 K, with their orbits in a magnetic field, in our DFT code (6 atoms): 128 s on 16 vCPUs (AMD EPYC 9755)."]}